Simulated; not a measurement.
{"formula": "Lu2GeO5", "space_group": "P2_1/c", "property": "electric field gradients and quadrupole couplings", "method": {"name": "r²SCAN", "program": "dft", "known_error": "In our tests on 74 crystals, 83 quadrupole couplings of various elements lay typically 10% from the measured ones, and within 25% four times in five, though small ones can be far off."}, "notes": ["The gradients are for atoms at rest. Vzz is the tensor's principal value of largest size. A coupling is the size of eQVzz/h, for the isotope's tabulated quadrupole moment Q (Stone, IAEA, INDC(NDS)-0833, 2021). A site's number counts its element's sites in the structure's order.", "Spin–orbit coupling is left out, which can move the gradients at and beside Lu. In our tests it moved some heavy elements' by next to nothing, and Bi's in Bi₂Se₃ by over half.", "The remaining notes are on the crystal's structure and ground state.", "The gap in r²SCAN is typically 20 to 30% too narrow, by our tests."], "caution": "Some of these results are doubtful; see the notes after them.", "values": {"sites": {"Lu1": {"Vzz_1e21_V_per_m2": -26.7, "asymmetry": 0.26, "isotope": "175Lu", "quadrupole_coupling_size_MHz": 2251, "highest_NQR_line_MHz": 479}, "Lu2": {"Vzz_1e21_V_per_m2": -14.4, "asymmetry": 0.89, "isotope": "175Lu", "quadrupole_coupling_size_MHz": 1214, "highest_NQR_line_MHz": 238}, "Ge": {"Vzz_1e21_V_per_m2": 8.49, "asymmetry": 0.7, "isotope": "73Ge", "quadrupole_coupling_size_MHz": 40.2, "highest_NQR_line_MHz": 6.43}, "O1": {"Vzz_1e21_V_per_m2": 7.27, "asymmetry": 0.39, "Vzz_axis": "towards a neighbouring Ge", "isotope": "17O", "quadrupole_coupling_size_MHz": 4.5, "highest_NQR_line_MHz": 1.31}, "O2": {"Vzz_1e21_V_per_m2": 1.36, "asymmetry": 0.65, "Vzz_axis": "at 43° to its shortest bond (to Lu)", "isotope": "17O", "quadrupole_coupling_size_MHz": 0.842, "highest_NQR_line_MHz": 0.236}, "O3": {"Vzz_1e21_V_per_m2": 7.08, "asymmetry": 0.17, "Vzz_axis": "at 12° to its shortest bond (to Ge)", "isotope": "17O", "quadrupole_coupling_size_MHz": 4.38, "highest_NQR_line_MHz": 1.31}, "O4": {"Vzz_1e21_V_per_m2": 8.66, "asymmetry": 0.18, "Vzz_axis": "towards a neighbouring Ge", "isotope": "17O", "quadrupole_coupling_size_MHz": 5.36, "highest_NQR_line_MHz": 1.6}, "O5": {"Vzz_1e21_V_per_m2": 11.0, "asymmetry": 0.21, "Vzz_axis": "towards a neighbouring Ge", "isotope": "17O", "quadrupole_coupling_size_MHz": 6.79, "highest_NQR_line_MHz": 2.02}}}, "structure": {"cell": {"a": 9.167, "b": 6.793, "c": 6.652, "beta": 98.05}, "sites": [["Lu", "4e", 0.0324, 0.1193, 0.2262], ["Lu", "4e", 0.3478, 0.1433, 0.9744], ["Ge", "4e", 0.3002, 0.6039, -0.0203], ["O", "4e", 0.1073, 0.648, 0.969], ["O", "4e", 0.1049, 0.1196, 0.9115], ["O", "4e", 0.281, 0.0672, 0.2734], ["O", "4e", 0.3632, 0.0744, 0.6583], ["O", "4e", 0.404, 0.6835, 0.4853]], "relaxed_in": "r²SCAN", "starting_structure": "a calculated one from the Open Quantum Materials Database"}, "ground_state": {"method": "r²SCAN", "program": "dft", "energy_above_hull_meV_per_atom": 13, "magnetic_order": "none"}, "notes_on_the_results": {"notes": ["By Löwdin's projections, O1's p orbital along the axis of Vzz holds 1.56 electrons, and the two across it 1.74 each on average; O4's p orbital along the axis of Vzz holds 1.54 electrons, and the two across it 1.75 each on average; O5's p orbital along the axis of Vzz holds 1.51 electrons, and the two across it 1.77 each on average. These counts move charge from anions to cations, so they compare only between sites with like neighbours, and to about 0.03 electron. In our tests such counts followed large changes of a gradient, but not always those of about 10%.", "Where the asymmetry is near 1, Vzz's sign and axis say little."]}, "run_times": {"this_property": ["r²SCAN single point with electric field gradients (32 atoms, 96 k-points): 30 s on 16 vCPUs (AMD EPYC).", "r²SCAN single point (32 atoms, 96 k-points): 36 s on 16 vCPUs (AMD EPYC).", "Together these used 18 vCPU-minutes."]}}